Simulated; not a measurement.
{"material": "amorphous SiO₂/largely crystalline HfO₂ with an oxide layer of 75% Lu and 25% P", "family": "dipole layers between amorphous silica and largely crystalline hafnia", "design": {"dopant": "Lu", "codopant": "P", "share": 25}, "added_cations_1e14_per_cm2": {"Lu": 5.44, "P": 1.81}, "method": "Learned potentials made this structure. NEP89 quenched the two films, and PET-MAD relaxed them, and then, with every mass set to 25 u, melted the middle of the stack at 5000 K, held it at 3200 K for 4.5 ps, cooled it to 1400 K in 9 ps and then to 100 K, and relaxed it. r²SCAN at 500 eV (PAW, Γ point, dipole correction) then relaxed it for up to 12 steps, towards 0.12 eV/Å. Atoms tagged 0 stayed where the potentials put them, and those tagged 2 moved as one body. The undoped stacks' and crystalline oxides' values were calculated beforehand in the DFT code, with the same PAW files. A threshold shift is the vacuum step of a blank, which is the same stack with a layer of HfO₂, less this stack's. In trials with P alone, no chain of bonds joined the silica to the hafnia in 3 of 16 cells. The shift of such a cell is that of two separate faces with the oxide between them, and not of a bonded gate stack.", "check_against_measurements": "This method missed its check: for six elements, differences between mean shifts were 0.32 V off, where 0.25 was allowed and predicting no change gives 0.44. That supports a large change's direction, and not its size. The other quantities are unchecked. No measured shift was compared for Lu. No measured shift was compared for P.", "limits": "There is no silicon channel, gate metal or fixed charge, and the layer was put at the interface by hand. The potentials have no explicit long-range electrostatics. PET-MAD's energies favour large dipoles more than r²SCAN's do, so it probably exaggerates differences between layers. The slab's free faces can set its gap. The melt's height is fixed by an assumed volume for each oxide, which the added thickness mostly repeats.", "note": "This is one small glass. Its step scatters from glass to glass by 0.6 to 1.2 V, depending on the layer, so only the mean of many is a prediction. A state's shares are as the DFT code divides it among the atoms, and another division would give other shares.", "zero_of_the_shifts": "The blank only adds HfO₂ to HfO₂, which should shift nothing, yet its vacuum step lies 0.26 ± 0.05 V from that of the stack with no layer, for an unknown cause. So the zero of these shifts is unsure by about that much, and those from the blank were mostly more negative than the measured ones.", "threshold_shift_of_all_cells_V": {"mean": -0.301, "standard_error": 0.088, "cells": 125, "mean_from_the_stack_with_no_layer": -0.046}, "r2SCAN": {"vacuum_step_hafnia_less_silica_eV": -0.852, "slab_gap_eV": 4.551, "highest_filled_state_shares": {"O": 0.95, "Si": 0.0, "Hf": 0.05, "Lu": 0.0, "P": 0.0}, "lowest_empty_state_shares": {"O": 0.42, "Si": 0.0, "Hf": 0.58, "Lu": 0.01, "P": 0.0}, "threshold_shift_V": -0.978, "largest_force_left_eV_per_angstrom": 0.281, "dopants": {"Lu": {"effective_coordination_number": 4.8, "oxygen_bond_angstrom": 2.184, "share_of_its_oxygens_on_Si": 0.39, "share_of_its_oxygens_on_Hf": 0.43}, "P": {"effective_coordination_number": 3.99, "oxygen_bond_angstrom": 1.538, "share_of_its_oxygens_on_Si": 0.0, "share_of_its_oxygens_on_Hf": 0.5}}, "Si_O_Si_bridges": 44, "oxygens_on_one_Si": 8, "O_O_bonds": 0}, "structure_from_the_learned_potentials": {"cell_angstrom": [10.5, 10.5, 29.0], "elements": "O O Si O O Si O O O O Si Si O Si O O Si Si Si O Si O O O Si Si O O O O Si Si O O O O Si O O O O O Si O Si Si O Si O O O O Si O O O O O O O O Si O Si Si Si O O Si O O O O O Hf O O O O O O Hf Hf Hf Hf O Hf Hf O O O O O O O Hf O Hf O O O O O O Hf O Hf Hf O O Hf O Hf O O O O O Hf Hf Hf O O Hf O O O Hf O O O Hf Hf O O Hf O O O O Hf Hf O O Lu Lu O O P P Lu O O O O O O Lu O O O O O Lu Lu O", "tags": "1001110011011110011100101001010001101000000101000011000101100111111101012112212121111221111122222121122112221122212211111111222211122122121122221111111111111111111111", "positions_angstrom": [[8.975, 8.385, 11.7], [4.109, 6.675, 7.2], [1.584, 4.051, 7.723], [7.207, 1.852, 10.082], [7.442, 6.705, 10.397], [2.519, 3.138, 10.403], [2.352, 7.379, 5.447], [8.678, 5.124, 7.34], [4.829, 10.168, 10.07], [8.827, 3.657, 9.492], [1.629, 8.667, 6.167], [7.529, 7.592, 11.782], [8.894, 0.675, 11.689], [1.08, 9.148, 9.126], [3.788, 9.667, 12.464], [1.655, 8.47, 7.793], [7.398, 9.168, 8.256], [1.786, 6.508, 13.331], [7.529, 0.46, 10.822], [6.354, 0.363, 12.001], [3.836, 0.393, 6.025], [2.869, 3.189, 7.255], [2.655, 6.264, 12.001], [0.127, 3.354, 7.559], [3.965, 5.347, 11.923], [7.943, 5.652, 5.976], [7.91, 9.407, 5.156], [0.684, 7.942, 10.187], [6.96, 10.434, 7.336], [0.303, 6.832, 12.707], [5.672, 6.67, 7.62], [6.789, 10.482, 5.715], [5.194, 10.15, 5.475], [2.348, 10.082, 9.687], [2.32, 7.923, 13.941], [5.534, 3.272, 6.381], [0.058, 8.056, 11.682], [0.074, 8.82, 5.679], [6.182, 8.06, 8.315], [6.534, 6.389, 6.288], [7.602, 4.289, 5.104], [2.514, 9.981, 5.773], [3.943, 3.288, 6.026], [10.434, 10.262, 9.205], [9.007, 8.393, 5.882], [2.378, 9.391, 13.28], [3.984, 0.674, 7.63], [2.973, 6.073, 6.194], [8.116, 2.613, 7.007], [3.692, 1.853, 5.271], [8.125, 3.276, 12.26], [1.894, 4.178, 9.315], [9.042, 3.619, 7.854], [3.614, 4.779, 5.371], [7.008, 1.477, 5.071], [4.87, 6.196, 10.87], [8.846, 6.849, 5.329], [3.442, 1.945, 9.774], [3.571, 3.907, 11.344], [8.65, 8.45, 7.48], [5.913, 5.393, 8.588], [3.671, 0.462, 9.224], [7.543, 6.651, 13.05], [7.762, 3.257, 10.662], [5.186, 9.744, 11.616], [6.2, 5.706, 10.131], [6.122, 8.438, 11.79], [6.52, 4.295, 10.835], [7.038, 2.917, 5.841], [7.626, 9.745, 9.756], [1.665, 5.462, 6.945], [0.976, 9.391, 12.257], [0.597, 5.962, 23.923], [0.356, 2.186, 16.643], [7.931, 4.298, 19.81], [8.237, 7.704, 21.914], [5.517, 0.708, 22.109], [7.075, 6.046, 19.513], [8.282, 2.452, 23.869], [9.49, 9.52, 20.314], [0.592, 2.462, 23.928], [0.901, 3.597, 15.293], [3.429, 7.716, 19.728], [5.297, 2.45, 18.498], [0.186, 5.703, 18.447], [0.59, 9.465, 23.929], [6.989, 4.203, 23.496], [8.199, 7.664, 19.806], [7.078, 9.263, 19.614], [1.128, 9.892, 16.885], [4.28, 9.513, 20.328], [4.067, 4.038, 17.945], [8.237, 4.201, 21.911], [8.282, 9.448, 23.875], [5.516, 4.208, 22.106], [1.739, 7.714, 23.5], [0.267, 0.71, 22.112], [10.416, 2.419, 18.598], [2.987, 7.719, 21.913], [3.962, 2.479, 20.169], [9.254, 4.163, 18.318], [8.237, 0.7, 21.916], [5.516, 7.711, 22.108], [2.726, 2.901, 15.459], [6.952, 0.052, 16.265], [0.265, 7.713, 22.113], [4.401, 2.459, 22.395], [6.988, 7.704, 23.499], [3.849, 1.014, 18.042], [1.202, 3.86, 19.21], [1.737, 0.713, 23.503], [8.286, 5.948, 23.869], [9.652, 2.457, 22.398], [6.591, 0.895, 18.05], [5.84, 2.456, 23.923], [3.033, 9.464, 23.874], [9.261, 2.366, 20.268], [5.821, 3.695, 15.18], [3.062, 4.436, 19.651], [0.228, 9.556, 18.601], [7.881, 0.578, 19.74], [8.589, 10.394, 14.982], [9.534, 5.865, 20.291], [2.988, 0.493, 19.791], [2.988, 4.211, 21.91], [3.038, 5.963, 23.864], [3.035, 2.466, 23.872], [9.654, 5.957, 22.397], [9.787, 7.666, 18.357], [9.233, 0.551, 18.175], [1.954, 9.11, 19.501], [9.65, 9.46, 22.401], [6.986, 0.703, 23.5], [4.253, 5.937, 20.326], [5.844, 5.957, 23.92], [4.405, 5.96, 22.392], [1.126, 0.977, 19.312], [0.266, 4.208, 22.112], [0.657, 5.041, 16.646], [5.407, 0.713, 15.39], [1.742, 4.21, 23.498], [4.4, 9.46, 22.399], [5.839, 9.456, 23.927], [2.988, 0.717, 21.917], [8.429, 1.622, 13.654], [0.11, 0.422, 15.459], [8.081, 4.526, 15.301], [2.024, 0.087, 14.274], [4.835, 8.025, 16.58], [7.142, 3.551, 16.014], [6.882, 4.801, 13.433], [10.339, 2.224, 14.099], [3.845, 9.009, 15.987], [1.314, 2.468, 11.205], [6.269, 8.642, 16.495], [1.937, 5.262, 14.321], [4.733, 5.121, 13.326], [3.403, 0.591, 15.97], [7.704, 2.139, 15.733], [6.77, 3.713, 17.485], [6.706, 2.603, 19.931], [2.034, 6.272, 19.096], [4.493, 7.818, 18.072], [0.402, 0.694, 11.022], [3.941, 4.726, 15.519], [4.768, 6.653, 15.907]]}, "structure_after_r2SCAN": {"cell_angstrom": [10.5, 10.5, 29.0], "elements": "O O Si O O Si O O O O Si Si O Si O O Si Si Si O Si O O O Si Si O O O O Si Si O O O O Si O O O O O Si O Si Si O Si O O O O Si O O O O O O O O Si O Si Si Si O O Si O O O O O Hf O O O O O O Hf Hf Hf Hf O Hf Hf O O O O O O O Hf O Hf O O O O O O Hf O Hf Hf O O Hf O Hf O O O O O Hf Hf Hf O O Hf O O O Hf O O O Hf Hf O O Hf O O O O Hf Hf O O Lu Lu O O P P Lu O O O O O O Lu O O O O O Lu Lu O", "tags": "1001110011011110011100101001010001101000000101000011000101100111111101012112212121111221111122222121122112221122212211111111222211122122121122221111111111111111111111", "positions_angstrom": [[8.989, 8.337, 11.652], [4.109, 6.675, 7.2], [1.584, 4.051, 7.723], [7.308, 1.779, 10.13], [7.517, 6.57, 10.371], [2.517, 3.128, 10.398], [2.352, 7.379, 5.447], [8.678, 5.124, 7.34], [4.824, 10.108, 10.021], [8.861, 3.634, 9.484], [1.629, 8.667, 6.167], [7.583, 7.481, 11.737], [8.964, 0.574, 11.707], [1.068, 9.171, 9.1], [3.836, 9.342, 12.361], [1.655, 8.47, 7.793], [7.398, 9.168, 8.256], [1.696, 6.334, 13.252], [7.58, 0.379, 10.863], [6.35, 0.228, 11.953], [3.836, 0.393, 6.025], [2.869, 3.189, 7.255], [2.815, 6.19, 12.119], [0.127, 3.354, 7.559], [4.076, 5.198, 12.03], [7.943, 5.652, 5.976], [7.91, 9.407, 5.156], [0.68, 7.948, 10.118], [6.96, 10.434, 7.336], [0.304, 6.694, 12.486], [5.672, 6.67, 7.62], [6.789, 10.482, 5.715], [5.194, 10.15, 5.475], [2.336, 10.092, 9.681], [2.173, 7.734, 13.98], [5.534, 3.272, 6.381], [0.065, 8.008, 11.612], [0.074, 8.82, 5.679], [6.182, 8.06, 8.315], [6.534, 6.389, 6.288], [7.602, 4.289, 5.104], [2.514, 9.981, 5.773], [3.943, 3.288, 6.026], [10.434, 10.29, 9.178], [9.007, 8.393, 5.882], [2.458, 9.147, 13.231], [3.984, 0.674, 7.63], [2.973, 6.073, 6.194], [8.116, 2.613, 7.007], [3.692, 1.853, 5.271], [8.283, 3.22, 12.27], [1.935, 4.192, 9.306], [9.042, 3.619, 7.854], [3.614, 4.779, 5.371], [7.008, 1.477, 5.071], [4.946, 6.045, 10.941], [8.846, 6.849, 5.329], [3.441, 1.931, 9.77], [3.544, 3.816, 11.412], [8.65, 8.45, 7.48], [5.913, 5.393, 8.588], [3.676, 0.45, 9.222], [7.607, 6.579, 13.032], [7.856, 3.19, 10.687], [5.224, 9.593, 11.531], [6.247, 5.592, 10.143], [6.181, 8.31, 11.672], [6.578, 4.17, 10.814], [7.038, 2.917, 5.841], [7.659, 9.706, 9.749], [1.665, 5.462, 6.945], [1.029, 9.278, 12.261], [1.596, 5.501, 23.82], [1.104, 1.912, 16.564], [8.92, 3.851, 19.682], [9.236, 7.242, 21.811], [6.516, 0.247, 22.006], [8.08, 5.613, 19.469], [9.281, 1.99, 23.765], [10.481, 9.069, 20.196], [1.591, 2.001, 23.825], [1.582, 3.247, 15.111], [4.424, 7.263, 19.632], [6.21, 2.006, 18.426], [1.217, 5.253, 18.36], [1.589, 9.004, 23.826], [7.988, 3.742, 23.392], [9.225, 7.21, 19.702], [8.084, 8.794, 19.474], [1.95, 9.646, 16.764], [5.271, 9.053, 20.212], [4.879, 3.575, 17.915], [9.236, 3.739, 21.807], [9.28, 8.987, 23.771], [6.515, 3.747, 22.002], [2.738, 7.252, 23.397], [1.266, 0.249, 22.009], [11.399, 1.978, 18.547], [3.986, 7.258, 21.81], [4.948, 2.008, 20.096], [10.255, 3.77, 18.16], [9.236, 0.238, 21.813], [6.515, 7.25, 22.004], [3.39, 2.6, 15.162], [7.489, -0.285, 16.075], [1.264, 7.251, 22.01], [5.4, 1.997, 22.292], [7.987, 7.242, 23.395], [4.7, 0.605, 17.916], [2.133, 3.419, 19.207], [2.736, 0.252, 23.4], [9.285, 5.486, 23.766], [10.652, 1.996, 22.294], [7.445, 0.432, 17.955], [6.839, 1.995, 23.82], [4.032, 9.003, 23.77], [10.208, 1.942, 20.152], [6.295, 3.482, 15.374], [3.982, 3.993, 19.668], [1.208, 9.119, 18.505], [8.819, 0.128, 19.604], [9.072, 10.205, 14.822], [10.548, 5.406, 20.182], [3.953, 0.024, 19.686], [3.987, 3.75, 21.806], [4.037, 5.502, 23.761], [4.034, 2.005, 23.768], [10.654, 5.496, 22.293], [10.82, 7.197, 18.243], [10.182, 0.126, 18.044], [2.955, 8.657, 19.333], [10.65, 8.998, 22.297], [7.985, 0.242, 23.397], [5.26, 5.481, 20.217], [6.843, 5.495, 23.816], [5.404, 5.498, 22.288], [2.081, 0.52, 19.252], [1.266, 3.746, 22.008], [2.146, 4.627, 16.64], [5.943, 0.403, 15.263], [2.741, 3.749, 23.395], [5.399, 8.999, 22.295], [6.838, 8.995, 23.823], [3.986, 0.256, 21.813], [8.894, 1.601, 13.654], [0.56, 0.149, 15.538], [8.561, 4.309, 15.2], [2.367, -0.128, 14.245], [5.504, 7.629, 16.328], [7.708, 3.344, 16.013], [7.01, 4.726, 13.542], [10.865, 1.896, 14.052], [4.463, 8.587, 15.77], [1.263, 2.47, 11.132], [6.914, 8.279, 16.247], [1.557, 5.001, 14.082], [4.876, 4.866, 13.384], [3.929, 0.194, 15.866], [8.212, 1.913, 15.717], [7.581, 3.464, 17.535], [7.675, 2.138, 19.816], [2.987, 5.815, 19.16], [5.202, 7.377, 17.829], [0.489, 0.632, 11.032], [4.364, 4.392, 15.936], [5.485, 6.258, 15.658]]}, "run_times": ["melt and quench of 2 cells with the learned potential PET-MAD, 64 runs (166 atoms): 4,031 to 7,036 s each on 4 vCPUs (AMD EPYC).", "r²SCAN relaxation, 126 runs (166 atoms): 109 to 1,159 s each on 16 vCPUs (AMD EPYC, Intel Xeon).", "HSE06 single point, 4 runs (166 atoms): 487 to 1,197 s each on 16 vCPUs (AMD EPYC, Intel Xeon)."]}